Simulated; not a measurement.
{"formula": "Pd4Cu3Te", "space_group": "Fmmm", "property": "orbital make-up of the electronic states", "method": {"name": "r²SCAN, with Löwdin's projections of the states", "program": "our DFT code", "known_error": "In our tests on 61 crystals, our DFT code and VASP agreed within 0.05 eV on a centre and 1 point on a share nine times in ten, but another choice of orbitals often changes a share by 10 to 60% of itself, and typically moves a centre by 0.1 eV, or by 0.3 for an early metal's d and 0.7 for a metal's p."}, "notes": ["Our DFT code projects the states on free atoms' orbitals, made orthogonal by Löwdin's method, and our own script averages over energy, so counts and shares are approximate.", "A shell's centre is the mean energy of the middle 80% of its filled states, over all its element's atoms, and its marks are the means around their 10% and 90% points. Its count includes its share of the bonds, so a formally empty shell has one too.", "Energies are from the Fermi level, and states are counted down to −12 eV, or −17 for Te 5s and Te 5p. A shell may have gaps between its marks, so its centre is a mean and needn't be a level. Weight in a distant band can pull a mark far out, and the centre too.", "Densities of states are of both spins, and are converged to about 5%, except beside narrow peaks and in dips. Those at the Fermi level are averaged over about 0.1 eV, so beside a steep edge they take in its tail.", "The rest of the states lies in shells that aren't named, such as most elements' outer s, or in no orbital, as between the atoms. Most metals' empty p shells aren't projected on, so their neighbours' counts and shares take in part of that weight.", "These states are calculated without spin–orbit coupling, which would split Te 5p."], "structure": {"cell": {"a": 5.809, "b": 7.119, "c": 11.261}, "sites": [["Pd", "16j", 0.25, 0.25, 0.1277], ["Cu", "4a", 0, 0, 0], ["Cu", "8i", 0, 0, 0.2427], ["Te", "4b", 0, 0, 0.5]], "relaxed_in": "r²SCAN", "starting_structure": "a calculated one from the Alexandria database"}, "values": {"filled_shells": {"Pd 4d": {"electrons_per_atom": 9.4, "centre_eV": -3.11, "lower_mark_eV": -5.1, "upper_mark_eV": -1.2}, "Cu 3d": {"electrons_per_atom": 9.8, "centre_eV": -2.35, "lower_mark_eV": -3.9, "upper_mark_eV": -1.3}, "Te 5s": {"electrons_per_atom": 1.7, "centre_eV": -12.86, "lower_mark_eV": -13.8, "upper_mark_eV": -3.7}, "Te 5p": {"electrons_per_atom": 4.0, "centre_eV": -5.64, "lower_mark_eV": -7.4, "upper_mark_eV": -1.0}}, "states_at_the_fermi_level_per_eV_per_atom": 0.41, "mean_states_per_eV_per_atom_in_ranges_from_the_fermi_level": {"−1.5 to 0 eV": 0.98, "−0.3 to 0 eV": 0.43, "0 to 0.3 eV": 0.44, "0 to 1.5 eV": 0.3}, "shares_at_the_fermi_level_percent": {"Pd 4d": 41, "Te 5p": 19, "Cu 3d": 13, "Te 5s": 4, "the rest": 23}, "states_at_the_fermi_level_per_eV_per_atom_of_its_element": {"Pd 4d": 0.34, "Cu 3d": 0.15, "Te 5s": 0.12, "Te 5p": 0.63}}, "ground_state": {"method": "r²SCAN", "program": "our DFT code", "energy_above_hull_meV_per_atom": 62, "magnetic_order": "none"}, "notes_on_the_results": {"notes": ["Within 1.5 eV of the Fermi level the density of states, per eV and atom and averaged over about 0.1 eV, is highest (2.44) at the lower end of that range. Within 1.5 eV of the Fermi level it is lowest (0.20) at +0.95 eV."]}, "run_times": {"this_property": ["Our DFT code, r²SCAN single point with density of states (8 atoms, 9×9×9 k-mesh, 16×16×16 k-mesh for the density of states): 32 s on 16 vCPUs (AMD EPYC)."]}}